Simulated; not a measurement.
{"property": "binding of a point defect to a dislocation", "host": "AlP", "host_structure": "zinc-blende", "dislocation": "30° Shockley partial", "burgers_vector": "1/6⟨112⟩, 2.24 Å long", "line": "⟨110⟩", "glide_plane": "{111}", "core": "Al core", "form": "glide set, with its core atoms paired along the line", "defect": "Sb in place of P", "series": ["Substitutes for P, and its vacancy, at the 30° Shockley partial (Al core) in AlP, by defect", "Sb in place of P at the dislocations of AlP, by dislocation"], "definition": "The defect's energy in the perfect crystal less that at its best place found at the core, each over the same cell without it, so that a positive value means attraction. The defect is defined by the atoms added and removed, and may take any shape. The main value has the Fermi level 55% of the way up each method's own gap, which is about as near to the middle as the clean cores stay neutral in HSE06, and on each side the charge that HSE06 makes stable there, among those found. The cores' own bands keep their filling.", "cell": "A periodic cell of 576 atoms, 15.5 Å long along the line, has two straight dislocations of opposite sign, joined by a ribbon of intrinsic stacking fault. Each lies 19 Å from the nearest other, and the cell was strained to cancel its mean stress, except along the line. The two cores are chemically unlike, and can carry opposite charges, which shifts each one's electrostatic potential. One dislocation takes the defect.", "method": "Plane-wave PAW DFT in our DFT code, at 0 K, with no vibrations or spin–orbit coupling. Every run has a cutoff of 330 eV (the middle of its fade, and below the program's default for many elements) and Gaussian smearing of 0.01 eV. r²SCAN relaxed the structures, at its own lattice. The values in HSE06 and a dielectric-dependent r²SCAN hybrid (13.6% exact exchange, which is 1/ε∞ in r²SCAN) are single points on those. Each supercell's energy follows our DFT code's search for lower electronic states, magnetic ones included. The reference is a perfect supercell of 576 atoms with the same length along the line. Forces are under 0.02 eV/Å, at the k-point (¼, ¼, ¼). Charged cells have Kumagai and Oba's correction, with r²SCAN's static permittivity (a mean of 9.5), and the two cells are aligned by the potential at the atoms farthest from the cores. A charge counts only where our own test finds its carriers bound to the defect, and not spread through the cell or along a core. A carrier that only a hybrid's own relaxation would trap is missed.", "search": "At the core the learned potential PET-MAD made 68 relaxations, from unlike sites and from random leaps. At each charge of the main search another learned potential relaxed 48 starts. DFT relaxed 21 structures: the lowest of those and some sites picked for their strain or bonding, and at other charges its own lowest and some with a bond opened. The perfect crystal was searched likewise, with 4 in DFT.", "known_errors": "This kind of calculation missed its small check against measurements. In Si, r²SCAN binds neutral O 44% and neutral B 90% more strongly than measured, and neutral Au 53% more weakly, though measurements average over sites. A weaker check of sites, mostly against images of nitride alloys, passed with 9 of 10: in eight cases in GaN, AlN and diamond (four from one experiment) r²SCAN puts the solute on the observed side of the core, as its size alone would, and in GaN it picks the dislocation that gathers more Al, but not the one that gathers more Mg. Binding energies in other hosts, and the charge levels, are unchecked. In 15 repeats, a cell with 1.8 times the atoms changed r²SCAN's binding by 0.025 eV (3%) on average, and by up to 0.08 eV (20%) for a charged dopant in GaAs. In 5, a longer line changed it by 0.016 eV (1%) on average. In 29 random cases, two searches from different seeds, one twice as wide and neither with exchanges of atoms, gave main values within 0.05 eV in 25. For a vacancy and an interstitial in SiC they differed by 0.6 and 0.7 eV (19 and 66%). In 6 cases the energy at some charge differed by over 0.1 eV, so the other charges and the levels are less sure. On 67 bindings in 14 semiconductors, r²SCAN in VASP differed by 0.024 eV (2%) on average, and at most by 0.18 eV (43%), for Cu in InP. That leaves out five in which VASP ended in another spin state, and those in which it gave no value. In 58 tests of r²SCAN, PBEsol and RPBE on small cells, these settings gave forces within 0.5% of those at 600 eV with the default cores.", "doubts": ["A charged defect's binding here includes the electrostatic potential of a charged line, which depends on the distance to the other core, and in a real crystal on its screening.", "Some of these results are doubtful; see the notes after them."], "charge": {"at_the_core": 2, "in_the_perfect_crystal": 0}, "binding_energy_eV": {"r²SCAN": 0.31, "HSE06": 0.4, "dielectric-dependent r²SCAN hybrid": 0.34}, "agreement": "All find attraction. They span 0.09 eV, or 26% of their mean size.", "by_charge": {"+3": {"r²SCAN at the core": "5 Al at 2.60–3.15 Å, 1.0 μB, but not stable while the clean core is neutral, so the core itself may hold these carriers", "r²SCAN in the perfect crystal": "not calculated"}, "+2": {"r²SCAN at the core": "5 Al at 2.63–3.05 Å, 0.0 μB", "r²SCAN in the perfect crystal": "leaves holes in a band"}, "+1": {"r²SCAN at the core": "4 Al at 2.57–2.65 Å, 1.0 μB", "r²SCAN in the perfect crystal": "not calculated"}, "0": {"r²SCAN at the core": "4 Al at 2.57–2.65 Å, 0.0 μB", "r²SCAN in the perfect crystal": "4 Al at 2.58 Å, 0.0 μB", "binding_eV": {"r²SCAN": 0.4, "HSE06": 0.39}}, "−2": {"r²SCAN at the core": "changes the other dislocation's bonds, probably by passing carriers to it", "r²SCAN in the perfect crystal": "leaves electrons in a band"}}, "charge_levels": {"about": "Transitions between the charges that count, in eV above the perfect crystal's valence edge, so with no shallow, hydrogen-like ones. HSE06 has only the charges that r²SCAN makes stable, or nearly so, in or near its gap, at the core or in the crystal. The core's are given only within the window in which the clean core stays neutral, as judged by the clean array's bands and by opening a bond to trap two carriers. Here it's narrowed by a deeper trap, which separate runs found by relaxing a guest's charged form without the guest.", "r²SCAN": {"crystal's_gap": 1.92, "in_the_perfect_crystal": "none found", "window": [1.04, 1.85], "at_the_core": "none found", "binding_eV_with_the_Fermi_level_at_the_window's_ends": [0.41, 0.4]}, "HSE06": {"crystal's_gap": 2.28, "in_the_perfect_crystal": "none found", "window": [1.26, 2.28], "at_the_core": "none found", "binding_eV_with_the_Fermi_level_at_the_window's_ends": [0.39, 0.39]}}, "by_place": {"about": "r²SCAN's binding at each unlike place that it relaxed, with the charge 0 there and in the perfect crystal. It leaves out 2 where the defect didn't hold that charge or the other dislocation changed, which may be lower.", "columns": ["x from the core's middle (Å)", "y", "the clean site's volume (% over the crystal's)", "nearest atoms", "binding (eV)"], "rows": [[-0.4, -3.5, 4.2, "4 Al at 2.57–2.65 Å", 0.4], [-0.4, -3.5, 4.9, "4 Al at 2.57–2.65 Å", 0.36], [1.9, -0.4, 8.0, "4 Al at 2.58–2.63 Å", 0.27], [-1.7, -0.4, 7.1, "4 Al at 2.57–2.63 Å", 0.2], [8.5, -10.0, 0.0, "4 Al at 2.58 Å", 0.0, "between the dislocations"], [-1.0, 6.0, -2.1, "4 Al at 2.55–2.57 Å", -0.19]]}, "structures_in_r²SCAN": {"about": "Of the main states. Atoms are given in Å from the guest, with z along the line, and at the core y normal to {111}. The crystal's nearest neighbours are 2.37 Å apart. A Löwdin charge depends on its basis, and suits only a comparison of the two places.", "clean_core": {"period_ang": 7.75, "in_7.75_ang_of_line": {"rings_of_3_4_5_or_7_atoms": {"5": 3}, "atoms_without_their_four_usual_neighbours": {"Al bonded to 1 Al and 3 P": 2}}, "shortest_and_longest_bonds_ang": {"Al–P": [2.32, 2.46], "Al–Al": [2.59, 2.59]}, "least_and_greatest_bond_angle_deg": [87, 127]}, "at_the_core": {"ang_from_the_core's_middle": 1.8, "side": "level with its middle", "clean_site's_Voronoi_volume_percent_over_the_crystal's": 8.0, "clean_site's_neighbours": {"Al": 4}, "electron's_potential_energy_at_the_clean_site_over_the_far_atoms'_eV": 0.19, "nearest_atoms": "5 Al at 2.63–3.05 Å", "ang_off_its_site": 0.46, "host_atoms_that_moved_over_0.3_bonds": 1, "Lowdin_charge_e": -0.08, "moment_added_to_the_cell_muB": 0.0, "charge_correction_eV": 0.32, "atoms": ["Sb 0.00 0.00 0.00", "Al 1.67 0.79 -1.87", "Al 0.05 -2.63 -0.14", "Al -1.90 1.09 1.53", "Al 1.51 0.79 2.23", "Al -1.41 0.86 -2.57", "P 0.39 -0.09 -3.74", "P -1.66 3.30 0.82", "P 1.73 3.12 -1.40", "P 1.25 -3.27 1.83", "P -3.81 -0.15 1.13", "P -2.22 -3.28 -0.44", "Al 0.60 3.93 0.57", "P 1.26 -3.31 -2.05", "P 0.45 -0.11 4.14", "P 3.78 -0.13 -1.75", "P 3.69 -0.10 2.10"]}, "in_the_perfect_crystal": {"nearest_atoms": "4 Al at 2.58 Å", "ang_off_its_site": 0.0, "host_atoms_that_moved_over_0.3_bonds": 0, "Lowdin_charge_e": -0.07, "moment_added_to_the_cell_muB": 0.0, "relaxation_volume_from_the_cell's_pressure_ang3": 14.8, "atoms": ["Sb 0.00 0.00 0.00", "Al -1.22 0.86 2.10", "Al -1.22 0.86 -2.10", "Al 2.43 0.86 0.00", "Al 0.00 -2.58 0.00", "P 0.00 0.00 3.92", "P 0.00 0.00 -3.92", "P 3.41 0.00 1.97", "P 1.14 -3.21 1.97", "P 3.41 0.00 -1.97", "P -2.27 -3.21 0.00", "P 1.14 -3.21 -1.97", "P 2.27 3.22 0.00", "P -3.41 0.00 -1.97", "P -3.41 0.00 1.97", "P -1.14 3.22 1.97", "P -1.14 3.22 -1.97"]}}, "notes_on_the_results": {"doubts": ["Atoms over two bonds from the defect moved by up to 0.7 Å, so the core has shifted or been rebuilt, and the value holds for one defect in each 15 Å of line.", "In HSE06 the clean cell would itself take up charge at that Fermi level, so the neutral line isn't the true reference there."]}, "run_times": ["r²SCAN relaxation of the host alone in the dipole's cell, with a search for lower electronic states, in our DFT code (576 atoms): 26 s on one H100.", "a search of a defect's sites and shapes, with the learned potential PET-MAD, 2 runs (576 atoms): 196 to 281 s each on 16 vCPUs (AMD EPYC 9755).", "r²SCAN relaxation of the defect in the dipole's cell, with a search for lower electronic states, in our DFT code, 21 runs (576 atoms): 26 to 61 s each on one H100.", "relaxations with a learned potential, and not DFT, 8 runs (576 atoms): 5 to 8 s each on one shared H100.", "r²SCAN relaxation of the host after the guest has left, in the dipole's cell, with a search for lower electronic states, in our DFT code, 3 runs (576 atoms): 27 to 39 s each on one H100.", "HSE06 single point of the defect in the dipole's cell, with a search for lower electronic states, in our DFT code, 4 runs (576 atoms): 46 to 56 s each on one H100.", "HSE06 single point of the host alone in the dipole's cell, with a search for lower electronic states, in our DFT code (576 atoms): 45 s on one H100.", "r²SCAN relaxation of carriers that the clean core traps, in the dipole's cell, with a search for lower electronic states, in our DFT code, 2 runs (576 atoms): 24 to 43 s each on one H100.", "HSE06 single point of carriers that the clean core traps, in the dipole's cell, with a search for lower electronic states, in our DFT code (576 atoms): 45 s on one H100.", "dielectric-dependent r²SCAN hybrid single point of the defect in the dipole's cell, with a search for lower electronic states, in our DFT code (576 atoms): 67 s on one H100.", "dielectric-dependent r²SCAN hybrid single point of the host alone in the dipole's cell, with a search for lower electronic states, in our DFT code (576 atoms): 65 s on one H100.", "r²SCAN relaxation of the host alone in the perfect supercell, with a search for lower electronic states, in our DFT code (576 atoms): 24 s on one H100.", "r²SCAN relaxation of the defect in the perfect supercell, with a search for lower electronic states, in our DFT code, 4 runs (576 atoms): 24 to 58 s each on one H100.", "HSE06 single point of the defect in the perfect supercell, with a search for lower electronic states, in our DFT code (576 atoms): 56 s on one H100.", "HSE06 single point of the host alone in the perfect supercell, with a search for lower electronic states, in our DFT code (576 atoms): 44 s on one H100.", "dielectric-dependent r²SCAN hybrid single point of the defect in the perfect supercell, with a search for lower electronic states, in our DFT code (576 atoms): 67 s on one H100.", "dielectric-dependent r²SCAN hybrid single point of the host alone in the perfect supercell, with a search for lower electronic states, in our DFT code (576 atoms): 68 s on one H100."]}